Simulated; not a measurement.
{"material": "amorphous SiO₂/largely crystalline HfO₂ with an oxide layer of 50% Ac and 50% Ce, at 3.6×10¹⁴ cations/cm²", "family": "thinner and thicker dipole layers between amorphous silica and largely crystalline hafnia", "design": {"dopant": "Ce", "codopant": "Ac", "share": 50, "cations": 4}, "added_cations_1e14_per_cm2": {"Ac": 1.81, "Ce": 1.81}, "method": "Learned potentials made this structure. NEP89 quenched the two films, and PET-MAD relaxed them, and then, with every mass set to 25 u, melted the middle of the stack at 5000 K, held it at 3200 K for 4.5 ps, cooled it to 1400 K in 9 ps and then to 100 K, and relaxed it. r²SCAN at 500 eV (PAW, Γ point, dipole correction) then relaxed it for up to 12 steps, towards 0.12 eV/Å. Atoms tagged 0 stayed where the potentials put them, and those tagged 2 moved as one body. The undoped stacks' and crystalline oxides' values were calculated beforehand in the DFT code, with the same PAW files. A threshold shift is the vacuum step of a blank, which is the same stack with a layer of HfO₂, less this stack's. The blank's layer has as many cations as this one. What HSE06 adds to the blank is taken from a blank with eight. No cell was tested for whether bonds still join the silica to the hafnia.", "check_against_measurements": "At this dose the method failed its check. With La, Al and Y, mean shifts from the blank were 0.165 V off, where predicting no shift gives 0.166, though the three came out in the measured order. From the stack with no layer, which wasn't the check's zero, they were 0.05 V off. The measured values were interpolated or scaled from other doses, and the other elements and quantities are unchecked at this one. No measured shift was compared for Ac. No measured shift was compared for Ce.", "limits": "There is no silicon channel, gate metal or fixed charge, and the layer was put at the interface by hand. The potentials have no explicit long-range electrostatics. PET-MAD's energies favour large dipoles more than r²SCAN's do, so it probably exaggerates differences between layers. The slab's free faces can set its gap. The melt's height is fixed by an assumed volume for each oxide, which the added thickness mostly repeats.", "note": "This is one small glass. Its step scatters from glass to glass by 0.6 to 1.2 V, depending on the layer, so only the mean of many is a prediction. A state's shares are as the DFT code divides it among the atoms, and another division would give other shares.", "zero_of_the_shifts": "The blank only adds HfO₂ to HfO₂, which should shift nothing, yet its vacuum step lies 0.21 ± 0.05 V from that of the stack with no layer, for an unknown cause. So the zero of these shifts is unsure by about that much, and those from the blank were mostly more negative than the measured ones.", "threshold_shift_of_all_cells_V": {"mean": -0.385, "standard_error": 0.079, "cells": 124, "mean_from_the_stack_with_no_layer": -0.179}, "r2SCAN": {"vacuum_step_hafnia_less_silica_eV": -1.161, "slab_gap_eV": 1.083, "highest_filled_state_shares": {"Si": 0.0, "O": 0.91, "Hf": 0.05, "Ce": 0.0, "Ac": 0.04}, "lowest_empty_state_shares": {"Si": 0.0, "O": 0.03, "Hf": 0.0, "Ce": 0.97, "Ac": 0.0}, "threshold_shift_V": -0.583, "largest_force_left_eV_per_angstrom": 0.093, "dopants": {"Ac": {"effective_coordination_number": 6.34, "oxygen_bond_angstrom": 2.533, "share_of_its_oxygens_on_Si": 0.46, "share_of_its_oxygens_on_Hf": 0.77}, "Ce": {"effective_coordination_number": 3.98, "oxygen_bond_angstrom": 2.147, "share_of_its_oxygens_on_Si": 0.71, "share_of_its_oxygens_on_Hf": 0.43}}, "Si_O_Si_bridges": 40, "oxygens_on_one_Si": 16, "O_O_bonds": 0}, "structure_from_the_learned_potentials": {"cell_angstrom": [10.5, 10.5, 28.0], "elements": "Si O O O O O O Si O Si O O Si O Si Si O O O O O O O Si O Si Si Si O Si O O Si O Si O O O Si Si O O O O O O Si Si O O O O O O Si Si O O O O O Si Si O O O O Si O Si O Si O Hf Hf O Hf Hf Hf O O Hf Hf O O Hf Hf O Hf O O O O O O O Hf O Hf Hf O O O Hf O O O O O O Hf O O Hf O O O Hf O O O Hf O O O Hf O Hf O O O O O O O Hf Hf O Hf Hf O O O O O Ce O O Ce Ac Ac O O O O", "tags": "00010101010100010110011010101001110000010110100111100011001011001011111012222121222122121121212221111221221122111111122222211221112121211221211111111111111", "positions_angstrom": [[4.192, 7.309, 6.146], [10.113, 2.678, 6.822], [5.676, 0.878, 5.024], [4.564, 10.227, 12.211], [7.445, 2.252, 6.53], [2.488, 9.443, 17.372], [2.158, 2.069, 6.301], [6.026, 7.979, 14.751], [2.629, 6.923, 5.919], [10.463, 1.942, 11.227], [1.363, 6.406, 8.247], [2.265, 5.524, 10.536], [7.486, 5.762, 8.48], [6.693, 7.176, 8.367], [5.198, 10.013, 5.843], [8.499, 0.336, 9.681], [8.448, 8.192, 6.28], [7.743, 5.07, 9.924], [0.045, 6.946, 10.457], [10.499, 6.681, 5.879], [5.989, 3.708, 5.156], [3.69, 3.363, 10.117], [9.782, 0.55, 10.68], [3.377, 1.341, 7.096], [8.244, 7.929, 11.414], [1.363, 6.176, 6.619], [7.141, 2.993, 13.597], [5.959, 2.256, 5.906], [1.004, 5.137, 15.25], [1.162, 3.162, 6.982], [6.44, 9.789, 6.864], [9.081, 5.519, 12.128], [1.503, 6.753, 9.786], [7.322, 3.498, 12.043], [8.837, 1.728, 7.127], [5.156, 6.067, 5.787], [8.263, 9.516, 8.683], [6.666, 4.734, 7.526], [5.213, 7.354, 8.984], [9.784, 1.592, 14.188], [4.788, 8.552, 5.24], [4.305, 5.108, 12.115], [4.747, 5.869, 9.606], [4.737, 2.256, 7.006], [5.106, 8.403, 10.218], [1.644, 3.34, 8.538], [6.424, 5.077, 5.932], [2.435, 5.518, 15.834], [5.717, 2.293, 14.003], [3.569, 5.592, 14.671], [9.619, 3.275, 10.756], [8.926, 6.031, 7.797], [8.643, 1.626, 8.734], [3.774, 10.405, 6.512], [4.173, 6.224, 13.298], [8.439, 4.312, 11.189], [4.245, 7.67, 7.744], [7.83, 5.786, 5.432], [7.213, 0.366, 10.648], [1.404, 4.589, 6.296], [0.047, 2.046, 12.831], [9.575, 7.071, 11.729], [8.938, 6.659, 6.286], [8.978, 0.225, 6.514], [7.653, 4.189, 14.561], [2.813, 1.052, 8.594], [10.252, 7.619, 13.09], [2.477, 2.406, 9.545], [1.507, 1.956, 10.737], [3.785, 4.951, 10.566], [5.688, 6.848, 13.592], [8.029, 9.513, 7.072], [5.97, 9.234, 17.439], [9.489, 1.5, 22.549], [4.241, 9.334, 21.448], [0.742, 7.894, 22.973], [5.99, 1.498, 22.55], [0.66, 3.212, 17.129], [9.489, 6.75, 22.548], [9.797, 2.175, 18.196], [2.491, 8.217, 21.156], [7.739, 9.336, 21.451], [2.49, 6.746, 22.545], [7.282, 7.552, 15.676], [0.737, 5.454, 22.915], [0.74, 4.083, 21.447], [9.464, 5.664, 18.799], [7.735, 5.456, 22.922], [0.666, 8.369, 17.496], [0.701, 9.846, 19.228], [7.741, 2.648, 22.975], [7.449, 1.17, 18.239], [5.99, 2.969, 21.16], [4.616, 8.324, 15.473], [7.741, 7.898, 22.976], [4.239, 7.895, 22.974], [7.739, 4.086, 21.45], [2.601, 6.8, 16.886], [7.835, 8.322, 17.571], [5.893, 0.18, 18.889], [9.48, 7.105, 17.264], [2.49, 2.966, 21.154], [4.238, 2.645, 22.974], [3.152, 8.925, 11.442], [7.735, 0.207, 22.924], [9.478, 0.247, 20.964], [9.48, 4.582, 17.115], [2.384, 8.079, 9.861], [0.742, 2.645, 22.973], [2.486, 0.242, 20.963], [2.564, 5.531, 18.806], [7.782, 9.465, 19.367], [4.183, 9.431, 19.33], [4.108, 8.283, 17.451], [2.662, 10.346, 14.446], [2.527, 4.373, 17.048], [4.382, 6.767, 18.688], [0.741, 9.333, 21.447], [9.489, 8.221, 21.16], [5.985, 0.246, 20.964], [0.737, 0.204, 22.917], [4.24, 4.084, 21.447], [2.487, 5.492, 20.962], [1.794, 1.7, 17.61], [3.265, 7.468, 12.773], [5.99, 6.747, 22.549], [5.984, 5.495, 20.962], [5.948, 5.374, 18.837], [0.788, 4.333, 19.156], [9.443, 9.618, 17.317], [4.24, 0.204, 22.919], [1.506, 9.634, 12.062], [5.991, 8.22, 21.16], [7.777, 4.304, 19.31], [9.478, 5.496, 20.963], [2.642, 0.434, 18.772], [9.342, 0.426, 18.856], [9.49, 2.971, 21.16], [2.49, 1.497, 22.547], [0.92, 9.25, 13.93], [4.24, 5.453, 22.918], [0.875, 6.881, 18.893], [10.218, 2.494, 15.451], [0.722, 8.089, 15.528], [4.184, 4.338, 19.385], [4.56, 0.366, 14.311], [6.395, 9.385, 13.985], [7.53, 6.782, 18.774], [6.588, 9.207, 11.72], [7.615, 3.051, 16.821], [9.352, 6.015, 14.919], [10.064, 0.028, 14.403], [6.053, 4.675, 17.079], [8.178, 1.742, 13.938], [4.428, 1.288, 18.269]]}, "structure_after_r2SCAN": {"cell_angstrom": [10.5, 10.5, 28.0], "elements": "Si O O O O O O Si O Si O O Si O Si Si O O O O O O O Si O Si Si Si O Si O O Si O Si O O O Si Si O O O O O O Si Si O O O O O O Si Si O O O O O Si Si O O O O Si O Si O Si O Hf Hf O Hf Hf Hf O O Hf Hf O O Hf Hf O Hf O O O O O O O Hf O Hf Hf O O O Hf O O O O O O Hf O O Hf O O O Hf O O O Hf O O O Hf O Hf O O O O O O O Hf Hf O Hf Hf O O O O O Ce O O Ce Ac Ac O O O O", "tags": "00010101010100010110011010101001110000010110100111100011001011001011111012222121222122121121212221111221221122111111122222211221112121211221211111111111111", "positions_angstrom": [[4.192, 7.309, 6.146], [10.113, 2.678, 6.822], [5.676, 0.878, 5.024], [4.602, 10.158, 12.224], [7.445, 2.252, 6.53], [2.514, 9.214, 17.388], [2.158, 2.069, 6.301], [6.046, 7.875, 14.745], [2.629, 6.923, 5.919], [10.502, 1.919, 11.219], [1.363, 6.406, 8.247], [2.279, 5.474, 10.523], [7.486, 5.762, 8.48], [6.693, 7.176, 8.367], [5.198, 10.013, 5.843], [8.533, 0.328, 9.677], [8.448, 8.192, 6.28], [7.748, 5.038, 9.913], [0.056, 6.9, 10.456], [10.499, 6.681, 5.879], [5.989, 3.708, 5.156], [3.732, 3.343, 10.076], [9.848, 0.528, 10.634], [3.377, 1.341, 7.096], [8.246, 7.879, 11.366], [1.363, 6.176, 6.619], [7.186, 2.879, 13.556], [5.959, 2.256, 5.906], [1.096, 5.032, 15.104], [1.162, 3.162, 6.982], [6.44, 9.789, 6.864], [9.073, 5.466, 12.112], [1.516, 6.711, 9.791], [7.352, 3.404, 12.008], [8.837, 1.728, 7.127], [5.156, 6.067, 5.787], [8.263, 9.516, 8.683], [6.666, 4.734, 7.526], [5.213, 7.354, 8.984], [9.816, 1.475, 14.163], [4.788, 8.552, 5.24], [4.334, 5.04, 12.091], [4.754, 5.87, 9.602], [4.737, 2.256, 7.006], [5.131, 8.396, 10.224], [1.644, 3.34, 8.538], [6.424, 5.077, 5.932], [2.485, 5.342, 15.796], [5.75, 2.151, 13.919], [3.673, 5.453, 14.67], [9.655, 3.247, 10.746], [8.926, 6.031, 7.797], [8.643, 1.626, 8.734], [3.774, 10.405, 6.512], [4.212, 6.131, 13.295], [8.448, 4.259, 11.165], [4.245, 7.67, 7.744], [7.83, 5.786, 5.432], [7.28, 0.348, 10.695], [1.404, 4.589, 6.296], [0.077, 1.978, 12.825], [9.569, 7.009, 11.714], [8.938, 6.659, 6.286], [8.978, 0.225, 6.514], [7.675, 4.049, 14.54], [2.813, 1.052, 8.594], [10.243, 7.562, 13.071], [2.492, 2.409, 9.535], [1.551, 1.968, 10.751], [3.807, 4.923, 10.547], [5.723, 6.788, 13.54], [8.029, 9.513, 7.072], [5.992, 9.01, 17.45], [9.507, 1.242, 22.551], [4.259, 9.075, 21.45], [0.76, 7.636, 22.974], [6.008, 1.24, 22.551], [0.699, 2.968, 17.178], [9.507, 6.491, 22.55], [9.813, 1.93, 18.189], [2.509, 7.958, 21.157], [7.757, 9.078, 21.453], [2.508, 6.488, 22.547], [7.31, 7.424, 15.646], [0.754, 5.195, 22.916], [0.758, 3.824, 21.448], [9.486, 5.427, 18.796], [7.753, 5.198, 22.923], [0.686, 8.145, 17.526], [0.714, 9.588, 19.236], [7.759, 2.39, 22.977], [7.468, 0.949, 18.278], [6.008, 2.71, 21.162], [4.639, 8.161, 15.478], [7.759, 7.639, 22.977], [4.257, 7.636, 22.976], [7.756, 3.828, 21.451], [2.618, 6.604, 16.873], [7.853, 8.094, 17.579], [5.914, -0.058, 18.9], [9.51, 6.892, 17.291], [2.508, 2.708, 21.156], [4.256, 2.387, 22.975], [3.18, 8.844, 11.47], [7.753, -0.051, 22.926], [9.496, -0.011, 20.966], [9.569, 4.383, 17.103], [2.406, 8.031, 9.887], [0.76, 2.386, 22.975], [2.503, -0.016, 20.965], [2.603, 5.281, 18.797], [7.804, 9.215, 19.371], [4.204, 9.17, 19.337], [4.131, 8.054, 17.458], [2.702, 10.195, 14.498], [2.535, 4.171, 16.993], [4.408, 6.516, 18.667], [0.758, 9.074, 21.449], [9.506, 7.963, 21.162], [6.003, -0.012, 20.965], [0.754, -0.054, 22.918], [4.258, 3.826, 21.448], [2.504, 5.234, 20.964], [1.824, 1.452, 17.638], [3.285, 7.379, 12.79], [6.008, 6.488, 22.55], [6.002, 5.237, 20.964], [5.972, 5.122, 18.832], [0.826, 4.068, 19.152], [9.454, 9.398, 17.321], [4.258, -0.055, 22.921], [1.566, 9.583, 12.106], [6.009, 7.961, 21.162], [7.809, 4.057, 19.294], [9.495, 5.238, 20.964], [2.662, 0.176, 18.797], [9.349, 0.186, 18.864], [9.507, 2.712, 21.162], [2.508, 1.239, 22.548], [0.929, 9.098, 13.945], [4.257, 5.194, 22.92], [0.913, 6.631, 18.898], [10.258, 2.331, 15.449], [0.728, 7.951, 15.535], [4.194, 4.088, 19.382], [4.554, 0.318, 14.299], [6.404, 9.302, 13.996], [7.542, 6.538, 18.758], [6.627, 9.182, 11.732], [7.696, 2.833, 16.822], [9.421, 5.867, 14.922], [10.085, -0.097, 14.357], [6.058, 4.438, 17.076], [8.21, 1.616, 13.89], [4.431, 1.046, 18.332]]}, "run_times": ["melt and quench of 2 cells with the learned potential PET-MAD, 64 runs (155 atoms): 1,849 to 4,348 s each on 4 vCPUs (AMD EPYC, Intel Xeon).", "r²SCAN relaxation, 128 runs (155 atoms): 403 to 8,822 s each on 16 vCPUs (AMD EPYC, Intel Xeon).", "HSE06 single point, 4 runs (155 atoms): 722 to 1,228 s each on 16 vCPUs (AMD EPYC, Intel Xeon)."]}